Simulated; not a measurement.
{"formula": "Ca3InO", "space_group": "Pm-3m", "property": "Bader charges", "method": {"name": "r²SCAN, with Bader's analysis of the density", "program": "our DFT code", "known_error": "In our tests on over 100 crystals, our DFT code's and VASP's mean charges of an element differed by 0.01 e in the median, and by about 0.3 e at most, in perchlorates, where our DFT code's match a calculation with all the electrons."}, "notes": ["A Bader charge is not an oxidation state: in a salt it's usually smaller, and in an alloy it also counts how the atoms share the space.", "Our own script averages the atoms' charges, and gives any maximum of the density on a bond between two like atoms of a non-metal or metalloid to those atoms.", "Electrons between the atoms, as in an electride, count as an atom's unless the density has a maximum there."], "caution": "The crystal's structure or ground state is in some doubt; see the notes after the results.", "structure": {"cell": {"a": 4.86}, "sites": [["Ca", "3c", 0, 0.5, 0.5], ["In", "1a", 0, 0, 0], ["O", "1b", 0.5, 0.5, 0.5]], "relaxed_in": "r²SCAN", "starting_structure": "a calculated one, made by putting other elements into a structure from the Materials Project or the Crystallography Open Database and relaxing it with the learned potential PET-OMat"}, "values": {"mean_charges_e": {"Ca": 1.34, "In": -2.43, "O": -1.58}, "mean_basin_volumes_Å3": {"Ca": 14.9, "In": 53.2, "O": 16.8}}, "ground_state": {"method": "r²SCAN", "program": "our DFT code", "energy_above_hull_meV_per_atom": 0, "magnetic_order": "ferromagnetic", "kind_of_order_is_decided_in_this_method": false}, "notes_on_the_results": {"notes": ["The remaining notes are on the crystal's structure and ground state.", "DFT often gives a metal weak moments that the real one lacks, so this one's may not be real."]}, "run_times": {"this_property": ["Our DFT code, r²SCAN single point with Bader charges (5 atoms, 686 k-points, spin-polarised): 24 s on 4 vCPUs (Intel Xeon)."]}}